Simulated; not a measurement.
{"formula": "C20H39N5O7", "space_group": "P1", "property": "relaxed structure and formation energy", "method": {"name": "r²SCAN+rVV10", "program": "dft", "known_error": "On molecular and organic crystals with hydrogen in our tests, none with a Hubbard U, it put 14 formation energies 0.1 eV per atom below their measured enthalpies, and made volumes 5% too small, on average. Its competing phases and elements may have used any of our builds. Put on one zero, their energies agreed within 0.13 meV per atom in nine of ten, but about one magnetic run in fifty ended in another state."}, "notes": ["The hull is built from a list of measured and predicted phases of these elements, in the same method. Most of those were relaxed by a learned potential and then loosely by DFT, which in a few left the potential's cell as it was.", "The formation energy leaves out zero-point energy, which matters with so much hydrogen, and in our tests those of compounds rich in N–H bonds lay 0.06 to 0.19 eV per atom below their measured enthalpies.", "The cohesive energy is relative to free atoms, and not to free molecules.", "An organic compound can lie far above the hull and still keep, since its bonds change only over high barriers.", "The groups are judged by their atoms' distances, and leave out bonds to metals.", "A label such as C1 counts that element's sites, in the structure's order.", "The formation energy is relative to graphite, H₂ molecules, O₂ molecules and N₂ molecules.", "Our list of phases has no other structure of this formula, so none was compared.", "In a crystal of molecules, the gap in r²SCAN+rVV10 was typically 35 to 45% narrower than by G₀W₀ in our tests."], "values": {"formation_energy_eV_per_atom": -0.34, "energy_above_hull_meV_per_atom": 129, "cohesive_energy_eV_per_atom": 4.41, "band_gap_eV": 4.78, "gap_is_direct": true, "least_direct_gap_eV": 4.78, "density_g_per_cm3": 1.35, "volume_Å3_per_atom": 7.97, "magnetic_order": "none", "covalent_groups_of_non_metals_per_formula_unit": {"C20H37N5O6": 1, "H2O": 1}, "dimensions_of_bonding": 0, "is_polar": true, "nearest_neighbours_Å": {"H–O": 0.98, "H–N": 1.04, "C–H": 1.08, "C–O": 1.23, "C–N": 1.35}, "neighbours": {"C1, C5, C9 and C19": "1 O at 1.23 to 1.24 Å, 1 N at 1.35 Å (O–C–N 121 to 123°) and 1 C at 1.53 Å", "C2, C3, C8, C15 and C18": "3 H at 1.08 to 1.10 Å and 1 N at 1.45 to 1.49 Å", "C4, C6, C10, C14 and C17": "1 H at 1.09 Å, 1 N at 1.46 to 1.50 Å and 2 C at 1.52 to 1.54 Å", "C7, C11, C12, C13 and C20": "3 H at 1.09 Å and 1 C at 1.52 Å", "C16": "2 O at 1.25 and 1.27 Å (125° apart) and 1 C at 1.54 Å", "H1, H2, H3, H4, H5, H6, H7, H8, H9, H10, H11, H12, H14, H15, H16, H18, H19, H20, H22, H24, H25, H26, H27, H28, H29, H30, H31, H32, H33, H34, H35, H36, H37, H38 and H39": "1 C at 1.08 to 1.10 Å", "H13": "1 O at 0.98 Å, facing 1 O at 1.74 Å (O–H···O 171°)", "H17": "1 N at 1.04 Å, facing 1 O at 1.78 Å (N–H···O 153°)", "H21": "1 N at 1.04 Å, facing 1 O at 1.74 Å (N–H···O 162°)", "H23": "1 O at 0.98 Å, facing 1 O at 1.79 Å (O–H···O 168°)", "O1, O2, O3, O5, O6 and O7": "1 C at 1.23 to 1.27 Å", "O4": "2 H at 0.98 Å (102° apart)", "N1, N2, N4 and N5": "3 C at 1.35 to 1.47 Å", "N3": "2 H at 1.04 Å (111° apart) and 2 C at 1.49 and 1.50 Å (C–N–C 114°)"}, "lowest_mixture_of_other_formulas": [{"formula": "NH3·H2O", "space_group": "Pbca", "share_of_atoms": 0.493, "formation_energy_eV_per_atom": -0.675}, {"formula": "C", "share_of_atoms": 0.246}, {"formula": "CH4", "space_group": "I-43m", "share_of_atoms": 0.176, "formation_energy_eV_per_atom": -0.258, "structure_is_from": "the Materials Project"}, {"formula": "H2O", "space_group": "R-3", "share_of_atoms": 0.085, "formation_energy_eV_per_atom": -1.067, "structure_is_from": "the Materials Project"}], "energy_above_that_mixture_meV_per_atom": 129}, "structure": {"cell": {"a": 5.729, "b": 6.677, "c": 15.087, "alpha": 98.5, "beta": 93.67, "gamma": 95.67}, "sites": [["C", "1a", 0, 0, 0], ["C", "1a", 0.0175, 0.0143, 0.6445], ["C", "1a", 0.0768, 0.6648, 0.8071], ["C", "1a", 0.0438, 0.2592, 0.1321], ["C", "1a", 0.1726, 0.042, 0.8285], ["C", "1a", 0.2037, 0.6947, 0.5272], ["C", "1a", 0.1341, 0.4695, 0.1138], ["C", "1a", 0.2952, 0.5132, 0.3789], ["C", "1a", 0.3292, 0.7824, 0.6191], ["C", "1a", 0.3525, 0.0191, 0.7577], ["C", "1a", 0.4614, 0.9605, 0.2845], ["C", "1a", 0.4938, 0.2216, 0.7527], ["C", "1a", 0.7017, 0.7241, 0.9184], ["C", "1a", 0.6953, 0.0831, 0.3189], ["C", "1a", 0.6859, 0.2258, 0.0257], ["C", "1a", 0.8181, 0.0116, 0.4006], ["C", "1a", 0.8662, 0.9118, 0.9092], ["C", "1a", 0.8981, 0.8923, 0.2013], ["C", "1a", 0.8991, 0.2673, 0.2145], ["C", "1a", 0.9938, 0.5415, 0.5352], ["H", "1a", 0.0499, 0.4152, 0.5667], ["H", "1a", -0.021, -0.0085, 0.5721], ["H", "1a", -0.0682, 0.5933, 0.7584], ["H", "1a", 0.0508, 0.9042, 0.1628], ["H", "1a", -0.0097, 0.5595, 0.1018], ["H", "1a", 0.1482, 0.8152, 0.4915], ["H", "1a", 0.1921, 0.3666, 0.3773], ["H", "1a", 0.1928, 0.1733, 0.1423], ["H", "1a", 0.2391, 0.6638, 0.7738], ["H", "1a", 0.1875, 0.619, 0.3521], ["H", "1a", 0.2335, 0.454, 0.0542], ["H", "1a", 0.2479, 0.5527, 0.1708], ["H", "1a", 0.271, 0.1595, 0.4896], ["H", "1a", 0.3301, -0.018, 0.333], ["H", "1a", 0.3806, 0.335, 0.7363], ["H", "1a", 0.447, 0.4942, 0.3395], ["H", "1a", 0.4401, 0.4784, 0.5038], ["H", "1a", 0.3979, 0.01, 0.2224], ["H", "1a", 0.4729, 0.9109, 0.7746], ["H", "1a", 0.4814, 0.7986, 0.2693], ["H", "1a", 0.5226, 0.7083, 0.4715], ["H", "1a", 0.5921, 0.281, 0.817], ["H", "1a", 0.5286, 0.1246, 0.5057], ["H", "1a", 0.6159, 0.2002, 0.7005], ["H", "1a", 0.5405, 0.1058, 0.007], ["H", "1a", 0.5621, 0.7686, 0.9609], ["H", "1a", 0.6191, 0.6493, 0.8532], ["H", "1a", 0.6367, 0.3289, 0.0828], ["H", "1a", 0.6668, 0.2413, 0.342], ["H", "1a", 0.7109, 0.3118, 0.9701], ["H", "1a", 0.7646, 0.0273, 0.8867], ["H", "1a", 0.7968, 0.615, 0.9492], ["H", "1a", 0.7476, 0.8186, 0.1555], ["H", "1a", 0.9298, 0.794, 0.2513], ["H", "1a", 0.8662, 0.6151, 0.5758], ["H", "1a", 0.867, 0.9442, 0.6742], ["H", "1a", 0.9063, 0.4805, 0.4689], ["H", "1a", 1.0927, 0.5733, 0.8609], ["H", "1a", 1.0402, 0.1778, 0.6689], ["O", "1a", 0.0367, 0.0493, 0.4128], ["O", "1a", 0.146, 0.2113, 0.8693], ["O", "1a", 0.1847, 0.9344, 0.0226], ["O", "1a", 0.4173, 0.2216, 0.5243], ["O", "1a", 0.5096, 0.713, 0.6445], ["O", "1a", 0.6882, 0.9285, 0.4527], ["O", "1a", 0.8318, 0.4292, 0.249], ["N", "1a", 0.0399, 0.8727, 0.8433], ["N", "1a", 0.2319, 0.93, 0.6701], ["N", "1a", 0.3836, 0.5972, 0.4731], ["N", "1a", 0.8499, 0.09, 0.2461], ["N", "1a", 0.9017, 0.1446, 0.0533]], "relaxed_in": "r²SCAN+rVV10", "before_relaxation": {"source": "a measured one from the Crystallography Open Database", "space_group": "P1", "cell": {"a": 5.938, "b": 6.77, "c": 15.524, "alpha": 97.13, "beta": 92.39, "gamma": 99.13}, "sites": [["C", "1a", 0, 0, 0], ["C", "1a", 0.0005, 0.0122, 0.6458], ["C", "1a", 0.0609, 0.6683, 0.8212], ["C", "1a", 0.0658, 0.2411, 0.1307], ["C", "1a", 0.1461, 0.0412, 0.8251], ["C", "1a", 0.1715, 0.7022, 0.5347], ["C", "1a", 0.1868, 0.4484, 0.1137], ["C", "1a", 0.2614, 0.5398, 0.3885], ["C", "1a", 0.2947, 0.7908, 0.6222], ["C", "1a", 0.3208, 0.0194, 0.7564], ["C", "1a", 0.4672, 0.995, 0.287], ["C", "1a", 0.4683, 0.2196, 0.7489], ["C", "1a", 0.6886, 0.7308, 0.9292], ["C", "1a", 0.7076, 0.0911, 0.3186], ["C", "1a", 0.7162, 0.2255, 0.0328], ["C", "1a", 0.8054, 0.0105, 0.3984], ["C", "1a", 0.8586, 0.9134, 0.9149], ["C", "1a", 0.8933, 0.8854, 0.208], ["C", "1a", 0.9263, 0.2554, 0.2109], ["C", "1a", 0.9722, 0.5378, 0.5451], ["H", "1a", 0.0286, 0.4321, 0.571], ["H", "1a", 0.0328, 0.0785, 0.5954], ["H", "1a", 0.0511, 0.64, 0.7589], ["H", "1a", 0.0533, 0.8832, 0.2022], ["H", "1a", 0.0747, 0.5305, 0.1013], ["H", "1a", 0.114, 0.8043, 0.5066], ["H", "1a", 0.1337, 0.4333, 0.3886], ["H", "1a", 0.183, 0.1622, 0.1403], ["H", "1a", 0.2107, 0.6561, 0.8433], ["H", "1a", 0.2141, 0.6469, 0.3609], ["H", "1a", 0.2793, 0.4324, 0.0648], ["H", "1a", 0.2819, 0.5124, 0.1641], ["H", "1a", 0.2957, 0.2512, 0.4661], ["H", "1a", 0.3683, 0.0013, 0.3343], ["H", "1a", 0.3757, 0.3126, 0.7305], ["H", "1a", 0.3807, 0.4886, 0.3573], ["H", "1a", 0.3963, 0.5107, 0.506], ["H", "1a", 0.4118, 0.0618, 0.2414], ["H", "1a", 0.4209, 0.9297, 0.7723], ["H", "1a", 0.4697, 0.8564, 0.2651], ["H", "1a", 0.4766, 0.7243, 0.4782], ["H", "1a", 0.5433, 0.2732, 0.8048], ["H", "1a", 0.5549, 0.2659, 0.5137], ["H", "1a", 0.5808, 0.1999, 0.7075], ["H", "1a", 0.5859, 0.12, 0.0221], ["H", "1a", 0.5872, 0.7676, 0.9727], ["H", "1a", 0.6018, 0.6778, 0.8755], ["H", "1a", 0.6909, 0.3215, 0.0809], ["H", "1a", 0.6967, 0.2309, 0.3341], ["H", "1a", 0.7386, 0.2919, 0.982], ["H", "1a", 0.7688, 0.0108, 0.899], ["H", "1a", 0.7696, 0.63, 0.9478], ["H", "1a", 0.8137, 0.8535, 0.1517], ["H", "1a", 0.8339, 0.7876, 0.2446], ["H", "1a", 0.8664, 0.5938, 0.5822], ["H", "1a", 0.8727, 0.9051, 0.6318], ["H", "1a", 0.8961, 0.4837, 0.4894], ["H", "1a", 0.9488, 0.5741, 0.8444], ["H", "1a", 0.9648, 0.1077, 0.6921], ["O", "1a", 0.0135, 0.0265, 0.4095], ["O", "1a", 0.1224, 0.2092, 0.8596], ["O", "1a", 0.1757, 0.9363, 0.0175], ["O", "1a", 0.3924, 0.2257, 0.5132], ["O", "1a", 0.4681, 0.7286, 0.6452], ["O", "1a", 0.6644, 0.9438, 0.4499], ["O", "1a", 0.875, 0.4189, 0.2408], ["N", "1a", 0.0184, 0.8737, 0.8477], ["N", "1a", 0.2008, 0.9295, 0.6725], ["N", "1a", 0.3477, 0.6201, 0.4803], ["N", "1a", 0.8602, 0.0857, 0.2466], ["N", "1a", 0.9189, 0.1397, 0.0546]]}}, "measured": ["The calculation began from the structure of COD 7100664 (Chemical Communications, 2006, doi:10.1039/b513277k)."], "notes_on_the_results": {"notes": ["DFT reaches this structure both by itself and after a learned potential has taken the relaxation's first steps. No distortion of lower symmetry was looked for, except any that an order of spins or orbitals brings, so the crystal may be unstable against one.", "Its volume ends 7% smaller than in the measured structure from which it began. The calculation leaves out thermal and zero-point expansion.", "The strongest bonds, judged by their lengths, form separate C₂₀H₃₇O₆N₅ and H₂O groups, and the shortest contact between those is H–O at 1.74 Å. That joins two of one kind of part, and not parts of different kinds. Between atoms other than H it is O–O at 2.71 Å.", "No moments survive from a start with parallel spins.", "The band gap is direct, at the zone-boundary point k = (0, 0.5, −0.5). Here k is in the reciprocal axes of the conventional cell."]}, "run_times": {"relaxation_and_ground_state": ["The learned potential PET-MAD, first guess at the structure, which DFT may not use (71 atoms): 94 s on 4 vCPUs (AMD EPYC).", "r²SCAN+rVV10 single point, 2 runs (71 atoms, 18 k-points, spin-polarised): 18 to 21 s each on 16 vCPUs.", "r²SCAN+rVV10 relaxation, 4 runs (71 atoms): from 15 s (18 k-points, 2 steps) to 65 s (18 k-points, 13 steps) on 16 vCPUs (AMD EPYC), summing to 2.5 min.", "r²SCAN+rVV10 single point with band energies, 2 runs (71 atoms, 18 k-points): 23 s (bands at 31 k-points) and 32 s (bands at 82 k-points) on 16 vCPUs (AMD EPYC).", "Together these used 72 vCPU-minutes."]}}